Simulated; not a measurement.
{"series": "A metal's adatom takes a ligand from the terrace and desorbs (the metal and its face: Ru on Ru(0001); the element that it takes: O; its other ligands, which are O atoms: 0; the atoms of that element on the cell's terrace: 4)", "what_changes": "the atoms of that element that it already has", "about": "These values are gathered from the members' own records, and the series may have further members that aren't given here. A pair of members is compared in the methods that have both. The methods disagree on it if two put it in opposite orders, each by more than any stated margin, and it's otherwise too close to tell if one is within that margin. Signs are counted likewise. A percentage is null where the mean size is within the margin. Agreement between methods doesn't show that they're right.", "quantities": [{"quantity": "the barrier to the ligand's uptake, from the lowest earlier minimum, in eV", "methods_and_checks": ["Plane-wave PAW DFT on slabs in the DFT code, with no zero-point terms. A learned potential proposed the structures, r²SCAN+rVV10 converged them, and any other method is a single point on those. This sort of step hasn't been checked against measurements. In a related check of 14 measured bonds of H, O, Cl and I atoms to metals, r²SCAN+rVV10 overbound by a mean 12% (28% in the four with a halogen), where RPBE erred by 5%. RPBE has no dispersion term, so can put a state that dispersion binds, as it does a large adsorbed molecule, far too high. The methods' agreement is therefore also counted without it. Each member's path starts from just one arrangement. So a difference of several tenths of an eV, or as much as a barrier itself, may only reflect the side from which the ligand comes, or a missed path."], "members": [{"member": "1", "note": "Its own record lists a doubt. It counts from a form of the surface 0.27 eV below the prepared one. Its path ends 0.80 eV above the lowest adsorbed product found.", "rev-vdW-DF2": 0.75, "RPBE": 0.77}, {"member": "2", "note": "Its own record lists a doubt. It counts from a form of the surface 0.41 eV below the prepared one. Its path ends 0.62 eV above the lowest adsorbed product found.", "r²SCAN+rVV10": 1.19, "rev-vdW-DF2": 1.12}, {"member": "3", "note": "Another ligand's bond also changes on the way, so the path isn't that of this uptake alone. It counts from a form of the surface 0.40 eV below the prepared one."}]}, {"quantity": "the reaction energy of the ligand's uptake, to the lowest adsorbed product found, in eV", "methods_and_checks": ["Plane-wave PAW DFT on slabs in the DFT code, with no zero-point terms. A learned potential proposed the structures, r²SCAN+rVV10 converged them, and any other method is a single point on those. This sort of step hasn't been checked against measurements. In a related check of 14 measured bonds of H, O, Cl and I atoms to metals, r²SCAN+rVV10 overbound by a mean 12% (28% in the four with a halogen), where RPBE erred by 5%. RPBE has no dispersion term, so can put a state that dispersion binds, as it does a large adsorbed molecule, far too high. The methods' agreement is therefore also counted without it."], "members": [{"member": "1", "note": "Its own record lists a doubt. It counts from a form of the surface 0.27 eV below the prepared one.", "r²SCAN+rVV10": -0.35, "rev-vdW-DF2": -0.27, "RPBE": 0.1}, {"member": "2", "note": "Its own record lists a doubt. It counts from a form of the surface 0.41 eV below the prepared one.", "r²SCAN+rVV10": 0.55, "rev-vdW-DF2": 0.57}, {"member": "3", "note": "Its own record lists a doubt. It counts from a form of the surface 0.40 eV below the prepared one.", "r²SCAN+rVV10": 0.55, "rev-vdW-DF2": 0.44, "RPBE": 0.48}]}, {"quantity": "the desorption energy of the lowest adsorbed product found, in eV", "methods_and_checks": ["Plane-wave PAW DFT on slabs in the DFT code, with no zero-point terms. A learned potential proposed the structures, r²SCAN+rVV10 converged them, and any other method is a single point on those. This sort of step hasn't been checked against measurements. In a related check of 14 measured bonds of H, O, Cl and I atoms to metals, r²SCAN+rVV10 overbound by a mean 12% (28% in the four with a halogen), where RPBE erred by 5%. RPBE has no dispersion term, so can put a state that dispersion binds, as it does a large adsorbed molecule, far too high. The methods' agreement is therefore also counted without it."], "members": [{"member": "1", "note": "Its own record lists a doubt.", "r²SCAN+rVV10": 5.3, "rev-vdW-DF2": 4.85, "RPBE": 3.29}, {"member": "2", "note": "Its own record lists a doubt.", "r²SCAN+rVV10": 4.98, "rev-vdW-DF2": 4.34, "RPBE": 2.94}, {"member": "3", "note": "Its own record lists a doubt.", "r²SCAN+rVV10": 4.99, "rev-vdW-DF2": 4.34, "RPBE": 2.55}], "agreement": {"margin": 0.03, "all methods but RPBE": {"on_each_member's_sign": {"agree": 3, "disagree": 0}, "on_each_pair's_order": {"agree": 2, "disagree": 0, "too_close_to_tell": 1}}, "all methods": {"on_each_member's_sign": {"agree": 3, "disagree": 0}, "on_each_pair's_order": {"agree": 2, "disagree": 0, "too_close_to_tell": 1}}, "rev-vdW-DF2 against r²SCAN+rVV10": {"on_each_member's_sign": {"agree": 3, "disagree": 0}, "on_each_pair's_order": {"agree": 2, "disagree": 0, "too_close_to_tell": 1}, "mean_difference": -0.58, "mean_absolute_difference_as_percent_of_the_mean_size": 11.4, "mean_absolute_difference_in_changes_between_members_as_percent_of_their_mean_size": 62.5}, "RPBE against r²SCAN+rVV10": {"on_each_member's_sign": {"agree": 3, "disagree": 0}, "on_each_pair's_order": {"agree": 2, "disagree": 0, "too_close_to_tell": 1}, "mean_difference": -2.16, "mean_absolute_difference_as_percent_of_the_mean_size": 42.5, "mean_absolute_difference_in_changes_between_members_as_percent_of_their_mean_size": 134.4}}}, {"quantity": "the reaction energy, to the product in the gas, in eV", "methods_and_checks": ["Plane-wave PAW DFT on slabs in the DFT code, with no zero-point terms. A learned potential proposed the structures, r²SCAN+rVV10 converged them, and any other method is a single point on those. This sort of step hasn't been checked against measurements. In a related check of 14 measured bonds of H, O, Cl and I atoms to metals, r²SCAN+rVV10 overbound by a mean 12% (28% in the four with a halogen), where RPBE erred by 5%. RPBE has no dispersion term, so can put a state that dispersion binds, as it does a large adsorbed molecule, far too high. The methods' agreement is therefore also counted without it."], "members": [{"member": "1", "note": "Its own record lists a doubt. It counts from a form of the surface 0.27 eV below the prepared one.", "r²SCAN+rVV10": 4.95, "rev-vdW-DF2": 4.58, "RPBE": 3.39}, {"member": "2", "note": "Its own record lists a doubt. It counts from a form of the surface 0.41 eV below the prepared one.", "r²SCAN+rVV10": 5.52, "rev-vdW-DF2": 4.9, "RPBE": 3.12}, {"member": "3", "note": "Its own record lists a doubt. It counts from a form of the surface 0.40 eV below the prepared one.", "r²SCAN+rVV10": 5.55, "rev-vdW-DF2": 4.78, "RPBE": 3.02}], "agreement": {"margin": 0.03, "all methods but RPBE": {"on_each_member's_sign": {"agree": 3, "disagree": 0}, "on_each_pair's_order": {"agree": 2, "disagree": 0, "too_close_to_tell": 1}}, "all methods": {"on_each_member's_sign": {"agree": 3, "disagree": 0}, "on_each_pair's_order": {"agree": 0, "disagree": 2, "too_close_to_tell": 1}}, "rev-vdW-DF2 against r²SCAN+rVV10": {"on_each_member's_sign": {"agree": 3, "disagree": 0}, "on_each_pair's_order": {"agree": 2, "disagree": 0, "too_close_to_tell": 1}, "mean_difference": -0.587, "mean_absolute_difference_as_percent_of_the_mean_size": 11.0, "mean_absolute_difference_in_changes_between_members_as_percent_of_their_mean_size": 66.7}, "RPBE against r²SCAN+rVV10": {"on_each_member's_sign": {"agree": 3, "disagree": 0}, "on_each_pair's_order": {"agree": 0, "disagree": 2, "too_close_to_tell": 1}, "mean_difference": -2.16, "mean_absolute_difference_as_percent_of_the_mean_size": 40.5, "mean_absolute_difference_in_changes_between_members_as_percent_of_their_mean_size": 161.7}}}]}